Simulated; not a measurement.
{"formula": "W0.75V0.25", "space_group": "Im-3m", "property": "random alloy", "of": {"alloy": "W1-xVx", "x": 0.25}, "method": {"name": "r²SCAN on a special quasirandom cell of 60 atoms, at 0 K and without the entropy of mixing", "program": "The DFT code, and icet 4.0 for the arrangement", "known_error": "In our tests on six alloys of two metals, the mixing energy missed the measured or fitted one by 17 meV per atom on average, and by 48 in Cu–Au."}, "notes": ["Neither end member was found to have moments, and the cell was calculated without spin.", "The distances are means over each shared site's 8 nearest atoms.", "The formation energy is relative to bcc V and bcc W."], "values": {"mixing_energy_meV_per_atom": -72.1, "interaction_parameter_eV_per_shared_site": -0.384, "formation_energy_eV_per_atom": -0.072, "density_g_per_cm3": 16.4, "volume_Å3_per_atom": 15.25, "volume_above_vegards_law_percent": 0.2, "mean_nearest_neighbour_distances_Å": {"W–W": 2.71, "W–V": 2.69, "V–V": 2.69}}, "structure": {"cell": {"a": 3.124}, "sites": [[{"W": 0.75, "V": 0.25}, "2a", 0, 0, 0]], "relaxed_in": "r²SCAN", "starting_structure": "one between the relaxed W and V, both begun in the structure of W, which is a measured one from the Crystallography Open Database"}, "ground_state": {"method": "r²SCAN", "program": "dft", "energy_above_hull_meV_per_atom": 19}, "notes_on_the_results": {"notes": ["Among measured and predicted phases the hull is of VW3 (Fm-3m), and lies 91 meV per atom below the end members in this structure, from which the mixing energy is taken.", "The mixing energy takes the end members on their usual meshes, and would be −73.4 meV per atom with them on the cell's own k-points. In our tests on small cells of metals, the k-points left errors of up to 4 meV per atom in the mixing energy.", "The structure is the supercell's average, in W's symmetry, and the atoms lie up to 0.05 Å from its sites. A learned potential took the relaxation's first steps, and DFT finished it.", "The crystal lies 19 meV per atom above another structure of this formula, one from the Materials Project in space group Fm-3m. That structure has a formation energy of −0.092 eV per atom and 15.2 Å³ per atom, and is listed with 4 atoms in its primitive cell. On its own mesh of k-points, that structure's gap is zero in r²SCAN."]}, "run_times": {"this_property": ["r²SCAN single point, 10 runs: from 1 s (1 atom, 9×9×9 k-mesh, spin-polarised) to 15 s (1 atom, 6,000 k-points) on 4 vCPUs (AMD EPYC), summing to 53 s.", "r²SCAN single point (60 atoms, 100 k-points): 14 min on 16 vCPUs (Intel Xeon).", "r²SCAN relaxation, 7 runs (1 atom): from 4 s (18×18×18 k-mesh, 4 steps) to 23 s (26×26×26 k-mesh, spin-polarised, 4 steps) on 4 vCPUs, summing to 89 s.", "r²SCAN relaxation (60 atoms, 48 k-points, 5 steps): 35 min on 16 vCPUs (AMD EPYC).", "r²SCAN single point with band energies, 2 runs (1 atom): 2 s (14×14×14 k-mesh, bands at 413 k-points) and 2 s (15×15×15 k-mesh, bands at 467 k-points) on 4 vCPUs (AMD EPYC).", "r²SCAN single point with density of states (1 atom, 21×21×21 k-mesh): 2 s on 4 vCPUs (Intel Xeon 6975P-C).", "r²SCAN+SOC single point with density of states (1 atom, 21×21×21 k-mesh): 7 s on 4 vCPUs (AMD EPYC 9R45).", "The learned potential PET-OMat, first guess at the structure, which DFT may not use (1 atom): 9 s on 4 vCPUs (AMD EPYC).", "The learned potential PET-MAD, relaxations of the shaken end members, with the choice of their supercell (60 atoms): 36 s on 4 vCPUs (AMD EPYC).", "icet and the learned potential PET-MAD, search for a special quasirandom structure, and its relaxation to start DFT from (60 atoms): 27 s on 4 vCPUs (AMD EPYC).", "Together these used 13 vCPU-hours.", "Of these, the runs added for a random alloy's supercell used 13 vCPU-hours.", "Its runs, timed or not, include those on its pure end members."]}}